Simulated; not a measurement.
{"formula": "C18H12N2O2", "space_group": "P-1", "property": "electric field gradients and quadrupole couplings", "method": {"name": "r²SCAN+rVV10", "program": "dft", "known_error": "In our tests on 74 crystals, 83 quadrupole couplings of various elements lay typically 10% from the measured ones, and within 25% four times in five, though small ones can be far off."}, "notes": ["The gradients are for atoms at rest. Vzz is the tensor's principal value of largest size. A coupling is the size of eQVzz/h, for the isotope's tabulated quadrupole moment Q (Stone, IAEA, INDC(NDS)-0833, 2021). A site's number counts its element's sites in the structure's order.", "Our tests had no ²H, and no ¹⁴N in a molecule. Where water or a CH₃, NH₃ or NH₄ group turns, a measured coupling is an average, and can be far smaller.", "The remaining notes are on the crystal's structure and ground state.", "In a crystal of molecules, the gap in r²SCAN+rVV10 was typically 35 to 45% narrower than by G₀W₀ in our tests."], "caution": "Some of these results are doubtful; see the notes after them.", "values": {"sites": {"C1": {"Vzz_1e21_V_per_m2": 2.97, "asymmetry": 0.17}, "C2": {"Vzz_1e21_V_per_m2": 2.9, "asymmetry": 0.15}, "C3": {"Vzz_1e21_V_per_m2": 1.47, "asymmetry": 0.78}, "C4": {"Vzz_1e21_V_per_m2": 2.98, "asymmetry": 0.1}, "C5": {"Vzz_1e21_V_per_m2": 2.22, "asymmetry": 0.77}, "C6": {"Vzz_1e21_V_per_m2": 3.1, "asymmetry": 0.08}, "C7": {"Vzz_1e21_V_per_m2": -3.42, "asymmetry": 0.41}, "C8": {"Vzz_1e21_V_per_m2": 2.97, "asymmetry": 0.18}, "C9": {"Vzz_1e21_V_per_m2": 2.09, "asymmetry": 0.41}, "C10": {"Vzz_1e21_V_per_m2": 2.95, "asymmetry": 0.18}, "C11": {"Vzz_1e21_V_per_m2": 1.98, "asymmetry": 0.41}, "C12": {"Vzz_1e21_V_per_m2": 2.89, "asymmetry": 0.14}, "C13": {"Vzz_1e21_V_per_m2": 3.04, "asymmetry": 0.09}, "C14": {"Vzz_1e21_V_per_m2": -3.46, "asymmetry": 0.34}, "C15": {"Vzz_1e21_V_per_m2": 2.98, "asymmetry": 0.14}, "C16": {"Vzz_1e21_V_per_m2": 2.11, "asymmetry": 0.82}, "C17": {"Vzz_1e21_V_per_m2": 3.05, "asymmetry": 0.18}, "C18": {"Vzz_1e21_V_per_m2": 1.39, "asymmetry": 0.77}, "H1": {"Vzz_1e21_V_per_m2": 2.88, "asymmetry": 0.06, "isotope": "2H", "quadrupole_coupling_size_MHz": 0.199, "highest_NQR_line_MHz": 0.152}, "H2": {"Vzz_1e21_V_per_m2": 2.91, "asymmetry": 0.07, "isotope": "2H", "quadrupole_coupling_size_MHz": 0.201, "highest_NQR_line_MHz": 0.154}, "H3": {"Vzz_1e21_V_per_m2": 2.89, "asymmetry": 0.05, "isotope": "2H", "quadrupole_coupling_size_MHz": 0.2, "highest_NQR_line_MHz": 0.153}, "H4": {"Vzz_1e21_V_per_m2": 2.88, "asymmetry": 0.06, "isotope": "2H", "quadrupole_coupling_size_MHz": 0.199, "highest_NQR_line_MHz": 0.152}, "H5": {"Vzz_1e21_V_per_m2": 2.84, "asymmetry": 0.07, "isotope": "2H", "quadrupole_coupling_size_MHz": 0.196, "highest_NQR_line_MHz": 0.15}, "H6": {"Vzz_1e21_V_per_m2": 2.88, "asymmetry": 0.07, "isotope": "2H", "quadrupole_coupling_size_MHz": 0.199, "highest_NQR_line_MHz": 0.153}, "H7": {"Vzz_1e21_V_per_m2": 2.83, "asymmetry": 0.07, "isotope": "2H", "quadrupole_coupling_size_MHz": 0.196, "highest_NQR_line_MHz": 0.15}, "H8": {"Vzz_1e21_V_per_m2": 2.86, "asymmetry": 0.07, "isotope": "2H", "quadrupole_coupling_size_MHz": 0.198, "highest_NQR_line_MHz": 0.151}, "H9": {"Vzz_1e21_V_per_m2": 2.88, "asymmetry": 0.06, "isotope": "2H", "quadrupole_coupling_size_MHz": 0.199, "highest_NQR_line_MHz": 0.152}, "H10": {"Vzz_1e21_V_per_m2": 2.9, "asymmetry": 0.06, "isotope": "2H", "quadrupole_coupling_size_MHz": 0.2, "highest_NQR_line_MHz": 0.153}, "H11": {"Vzz_1e21_V_per_m2": 2.92, "asymmetry": 0.07, "isotope": "2H", "quadrupole_coupling_size_MHz": 0.202, "highest_NQR_line_MHz": 0.155}, "H12": {"Vzz_1e21_V_per_m2": 2.88, "asymmetry": 0.06, "isotope": "2H", "quadrupole_coupling_size_MHz": 0.199, "highest_NQR_line_MHz": 0.152}, "O1": {"Vzz_1e21_V_per_m2": 17.1, "asymmetry": 0.26, "isotope": "17O", "quadrupole_coupling_size_MHz": 10.6, "highest_NQR_line_MHz": 3.13}, "O2": {"Vzz_1e21_V_per_m2": 17.1, "asymmetry": 0.26, "isotope": "17O", "quadrupole_coupling_size_MHz": 10.6, "highest_NQR_line_MHz": 3.13}, "N1": {"Vzz_1e21_V_per_m2": 11.7, "asymmetry": 0.71, "Vzz_axis": "towards a neighbouring O", "isotope": "14N", "quadrupole_coupling_size_MHz": 5.76, "highest_NQR_line_MHz": 5.35}, "N2": {"Vzz_1e21_V_per_m2": 11.6, "asymmetry": 0.73, "Vzz_axis": "towards a neighbouring O", "isotope": "14N", "quadrupole_coupling_size_MHz": 5.73, "highest_NQR_line_MHz": 5.34}}}, "structure": {"cell": {"a": 5.828, "b": 8.643, "c": 13.027, "alpha": 100.38, "beta": 90.46, "gamma": 97.13}, "sites": [["C", "2i", 0.0007, 0.4636, 0.257], ["C", "2i", 0.0738, 0.3459, 0.8494], ["C", "2i", 0.1065, 0.8119, 0.962], ["C", "2i", 0.1427, 0.4348, 0.7736], ["C", "2i", 0.1425, 0.6433, 0.1059], ["C", "2i", 0.2138, 0.4502, 0.2115], ["C", "2i", 0.2169, 0.7346, 0.0263], ["C", "2i", 0.2556, 0.1687, 0.5185], ["C", "2i", 0.267, 0.9456, 0.8105], ["C", "2i", 0.2852, 0.5399, 0.1368], ["C", "2i", 0.2841, 0.865, 0.8984], ["C", "2i", 0.2882, 0.6938, 0.4838], ["C", "2i", 0.3263, 0.2503, 0.4397], ["C", "2i", 0.3376, 0.0696, 0.6796], ["C", "2i", 0.3568, 0.7777, 0.4054], ["C", "2i", 0.4133, 0.1538, 0.5967], ["C", "2i", 0.4459, 0.6794, 0.5611], ["C", "2i", 0.4487, 0.0195, 0.7579], ["H", "2i", 0.0747, 0.175, 0.0433], ["H", "2i", 0.0547, 0.6076, 0.6851], ["H", "2i", 0.0776, 0.1162, 0.5197], ["H", "2i", 0.1107, 0.6382, 0.4835], ["H", "2i", 0.1864, 0.2673, 0.8736], ["H", "2i", 0.2037, 0.2572, 0.3783], ["H", "2i", 0.2332, 0.788, 0.3451], ["H", "2i", 0.3093, 0.4241, 0.7385], ["H", "2i", 0.3222, 0.3661, 0.2315], ["H", "2i", 0.368, 0.9717, 0.2254], ["H", "2i", 0.3932, 0.6121, 0.6214], ["H", "2i", 0.4495, 0.5274, 0.1001], ["O", "2i", 0.1065, 0.0284, 0.6849], ["O", "2i", 0.445, 0.7441, 0.0043], ["N", "2i", 0.0618, 0.9501, 0.7683], ["N", "2i", 0.4867, 0.8263, 0.9229]], "relaxed_in": "r²SCAN+rVV10", "starting_structure": "a measured one from the Crystallography Open Database"}, "ground_state": {"method": "r²SCAN+rVV10", "program": "dft", "energy_above_hull_meV_per_atom": 305, "magnetic_order": "none"}, "notes_on_the_results": {"notes": ["By Löwdin's projections, N1's p orbital along the axis of Vzz holds 0.84 electrons, and the two across it 1.39 each on average; N2's p orbital along the axis of Vzz holds 0.84 electrons, and the two across it 1.39 each on average. These counts move charge from anions to cations, so they compare only between sites with like neighbours, and to about 0.03 electron. In our tests such counts followed large changes of a gradient, but not always those of about 10%.", "Where the asymmetry is near 1, Vzz's sign and axis say little."]}, "run_times": {"this_property": ["r²SCAN+rVV10 single point with electric field gradients (68 atoms, 80 k-points): 51 s on 16 vCPUs (Intel Xeon).", "r²SCAN+rVV10 single point (68 atoms, 80 k-points): 72 s on 16 vCPUs (Intel Xeon).", "Together these used 33 vCPU-minutes."]}}